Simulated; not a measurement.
{"formula": "BaGeSi3O9", "space_group": "P-6c2", "property": "spin–orbit splittings at the band edges", "method": {"name": "r²SCAN with spin–orbit coupling", "program": "dft", "known_error": "In our tests on 11 semiconductors with no atom heavier than tellurium, r²SCAN's split-off energies were typically 5% under the measured ones (in Carrier and Wei, arXiv:cond-mat/0403409), while its gaps are usually too narrow, and its spin splittings have had only one test against measurement (Sakano et al., arXiv:1205.3005)."}, "notes": ["The bands, and so the gap, were made self-consistent with spin–orbit coupling, with no atom moved.", "Coordinates of k are in the reciprocal axes of the conventional cell.", "The remaining notes are on the crystal's structure and ground state.", "The gap in r²SCAN is typically 20 to 30% too narrow, by our tests."], "structure": {"cell": {"a": 6.599, "c": 9.572}, "sites": [["Ba", "2a", 0, 0, 0], ["Ge", "2c", "1/3", "2/3", 0], ["Si", "6k", 0.4529, 0.039, 0.25], ["O", "6k", 0.4075, 0.2635, 0.25], ["O", "12l", 0.1013, 0.4281, 0.1097]], "relaxed_in": "r²SCAN", "starting_structure": "a calculated one from the Materials Cloud three-dimensional crystals database, as copied in the data set Massive Atomic Diversity"}, "values": {"r²SCAN_gap_without_the_coupling_eV": 4.84, "r²SCAN_gap_with_the_coupling_eV": 4.84, "valence_top_at": "near k = (0.49, 0.02, 0)", "conduction_bottom_at": "Γ", "valence_spin_splitting_meV": 0, "valence_spin_splitting_coefficient_α_eV_Å": "under 0.05", "conduction_spin_splitting_meV": 0, "conduction_spin_splitting_coefficient_α_eV_Å": "under 0.05"}, "ground_state": {"method": "r²SCAN", "program": "dft", "energy_above_hull_meV_per_atom": 0, "magnetic_order": "none"}, "notes_on_the_results": {"notes": ["Without the coupling, neither edge is a threefold level that lies clear of the other bands, so no split-off energy is given.", "Spins at the valence edge: the band's two branches lie within 1 meV of each other. Near M they have no splitting that is linear in k, or one with a coefficient under 0.05 eV Å.", "Spins at the conduction edge: the band's two branches lie within 1 meV of each other. Near Γ they have no splitting that is linear in k, or one with a coefficient under 0.05 eV Å."]}, "run_times": {"this_property": ["r²SCAN+SOC single point with band energies (28 atoms, 48 k-points, with a search for the band edges): 5.4 min on 16 vCPUs (AMD EPYC)."]}}